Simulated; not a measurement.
{"formula": "SnSbTe3", "space_group": "P2_1/m", "property": "band gap", "method": {"name": "HSE06, without phonons or spin–orbit coupling, but for the values that name the coupling", "program": "dft", "known_error": "In our tests HSE06 closed several narrow gaps, of up to 0.3 eV, and an optical one of 0.75 eV. A zero can also be false where the real crystal has a lower symmetry."}, "notes": ["The calculation keeps the crystal's symmetry, so it could miss a gap that needs orbitals or charges to order, or atoms to pair."], "structure": {"cell": {"a": 7.295, "b": 4.27, "c": 10.387, "beta": 90.48}, "sites": [["Sn", "2e", 0.0859, 0.25, 0.1882], ["Sb", "2e", 0.41, 0.25, 0.807], ["Te", "2e", 0.0747, 0.25, 0.6462], ["Te", "2e", 0.4241, 0.25, 0.3543], ["Te", "2e", 0.749, 0.25, 0.9994]], "relaxed_in": "r²SCAN+rVV10", "starting_structure": "a calculated one from the Alexandria database"}, "values": {"band_gap_eV": 0.0, "band_gap_with_spin_orbit_eV": 0.0}, "ground_state": {"method": "r²SCAN+rVV10", "program": "dft", "energy_above_hull_meV_per_atom": 8, "band_gap_eV": 0.0, "band_gap_with_spin_orbit_eV": 0.0, "magnetic_order": "none"}, "notes_on_the_results": {"notes": ["When HSE06 is made self-consistent with spin–orbit coupling, there is still no gap."]}, "run_times": {"this_property": ["HSE06 single point with band energies (10 atoms, 72 k-points, bands at 10 k-points): 3.1 min on 32 vCPUs (AMD EPYC).", "r²SCAN+SOC single point with band energies (10 atoms, 96 k-points, with a search for the band edges over many further k-points): 24 s on 16 vCPUs (AMD EPYC).", "HSE06+SOC single point with band energies (10 atoms, 72 k-points, bands at 3 k-points): 5.1 min on 32 vCPUs (AMD EPYC).", "r²SCAN single point (10 atoms, 36 k-points): 7 s on 4 vCPUs (AMD EPYC).", "r²SCAN single point (10 atoms, 280 k-points): 11 s on 16 vCPUs (AMD EPYC).", "r²SCAN single point with band energies (10 atoms, 144 k-points, bands at 222 k-points): 15 s on 16 vCPUs (AMD EPYC).", "Together these used 4.6 vCPU-hours."]}}